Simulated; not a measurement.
{"formula": "Li2Pd3B", "space_group": "P4_332", "property": "the elastic constants, and the bulk, shear and Young's moduli, in HSE06+D3", "method": {"name": "small strains in HSE06, starting from the crystal as relaxed in HSE06+D3", "program": "dft", "run_in": "HSE06+D3", "as_run": ["There are no elastic constants in HSE06+D3. A strained cell's energy doesn't fit a stress that is linear in the strain, as happens near an instability. That was in r²SCAN+rVV10 at the hybrid's lattice, where the cells are first relaxed, so none was run in the hybrid."], "in_general": "The crystal is relaxed in HSE06, with D3 dispersion if its ground state is in HSE06+D3 or has layers, chains or molecules, and strained slightly along each independent direction, in its magnetic order. Each cell's atoms are relaxed on a coarse k-mesh, and r²SCAN's change of stress on a fine one corrects for that, except in magnetic, correlated or nearly gapless insulators. The moduli are Hill's means at 0 K. The DFT code relaxes the crystal and each strained cell's atoms, and gives the stresses. Our own scripts combine them and fit the constants."}, "values": {"bulk_modulus_in_HSE06+D3_in_GPa": null, "shear_modulus_in_HSE06+D3_in_GPa": null, "Young's_modulus_in_HSE06+D3_in_GPa": null}, "structure": {"cell": {"a": 6.651}, "sites": [["Li", "8c", 0.4446, 0.4446, 0.4446], ["Pd", "12d", 0.125, 0.6949, 0.5551], ["B", "4a", 0.125, 0.125, 0.125]], "relaxed_in": "HSE06+D3", "starting_structure": "a measured one from the Crystallography Open Database"}, "notes_on_the_results": {"notes": ["There are no elastic constants in HSE06+D3. A strained cell's energy doesn't fit a stress that is linear in the strain, as happens near an instability. That was in r²SCAN+rVV10 at the hybrid's lattice, where the cells are first relaxed, so none was run in the hybrid."]}, "run_times": {"this_calculation": ["r²SCAN+rVV10 relaxation in a fixed cell for the elastic constants, 3 runs (24 atoms, 9×9×9 k-mesh): from 36 s (3 steps) to 8.6 min (12 steps) on 16 vCPUs (AMD EPYC), summing to 17 min."]}}